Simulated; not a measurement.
{"step": "SiHCl3* → SiHCl2* + Cl*", "covered_by": "Cl*, 10 in the cell, or 8.0 a nm²", "face": "tetragonal WSi₂(112)", "about": "Part of a network of reactions for the thermal atomic layer deposition of WSi2 on itself. The slab was cut from the crystal at rev-vdW-DF2's lattice (a = 3.226, c = 7.858 Å), and is 8.4 Å thick, with its lowest 57% of atoms held and Si outermost. In rev-vdW-DF2 it had the lowest surface energy of 19 endings of 9 low-index faces that aren't polar, each in its smallest cell, at chemical potentials midway between those of the film's equilibria with its two neighbouring solids. In rev-vdW-DF2's tests of this slab with Cl, CO and an adatom, a finer k-mesh than the energies' moved an energy of adsorption by up to 0.005 eV (0.3%), a wider cell (where the site was the same) by 0.04 eV (2.4%), and more held layers by 0.09 eV (5.5%), where the percentages are of those energies' mean size. Its outer atoms shift off their symmetric places, in patterns that lie within 0.02 eV a cell of one another. The film is taken to be this form of the crystal, though it may grow in another, or be amorphous.", "method": "Plane-wave PAW DFT in our DFT code. rev-vdW-DF2 made the structures and vibrations, from starts that learned potentials proposed, and r²SCAN+rVV10, optB88-vdW and RPBE are single points on those structures. optB88-vdW is close kin to rev-vdW-DF2, so their agreement shows little. RPBE has no dispersion, so it binds large fragments too weakly, to the slab and to each other. A star marks what is adsorbed. Energies are electronic, with no zero-point energy unless they say so. PET-MAD ran with D3 dispersion. The slab is W24Si60, with its lowest 48 atoms held, in a cell of 1.24 nm² by 27.5 Å, with a dipole correction. Its k-mesh is 2×2 shifted for structures and 3×3 for energies, which are extrapolated from a Gaussian smearing of 0.2 eV. Each energy had a search for lower electronic states. rev-vdW-DF2's also tested for a magnet, and the other methods have spin only where it found one. In a bond or a structure the slab's atoms are marked (s) and the layer's (l), and z is from the slab's highest atom under the layer alone. Atoms count as bonded within 1.22 times the sum of their covalent radii plus 0.1 Å, and hollows of different stacking aren't told apart. Wavenumbers are with the slab held still, so by the reduced mass the stretch of a bond to one of its atoms is too low, by up to about half where that atom is much the lighter. The layer is held still too, so the stretch of a heavy atom's bond to one of its light atoms can be several times too low. The layer's copies are spectators, and whatever the equation names is added to them. Every structure has that same count, which stay whole on the slab but are arranged anew, and its energy is taken against the layer alone, as its own search arranged it, which needn't be the lowest way. What is added can squeeze the spectators into the rest of a small cell, which can cost more than on a wide face at this coverage. Only a metal atom that is added, bare or in a complex, may bond to spectators, and not if one of its ligands is their like. Any other bond to one counts as another species, and so as another step. Whether such a layer would form, or last at a process's temperature, isn't tested here. Each reactant and product is at its lowest found, in a cell of its own with the whole layer. But SiHCl3* was sought by landing the free molecule, so a lower form may lie behind a barrier. A path may pass through such a form, and the values still count from the given one.", "the_layer_alone_in_rev-vdW-DF2": {"copies_by_their_bonds": {"Cl to 1 Si": 9, "Cl to 1 Si and 1 W": 1}, "it_rebuilds_the_face": "It moves atoms of the slab by up to about 1.8 Å."}, "search": "The learned potential PET-MAD began 36 scans and 80 guesses with the bonds half made, tried tops in 144 further arrangements of the spectators, and refined the lowest. DFT tried 2 of its lowest paths, and a lower one may exist. Moves between sites, of the spectators too, are taken to be faster than the step.", "known_errors": ["Against 15 barriers of small molecules on Ru, Rh, Ir and NiAl, derived from measurements (three are those of functionals that match molecular beams, one of them RPBE), the mean absolute error was 0.41 eV (46% of the mean size) in rev-vdW-DF2, 0.50 (55%) in r²SCAN+rVV10, 0.35 (39%) in optB88-vdW and 0.16 (18%) in RPBE. On average rev-vdW-DF2 put the 7 from the gas 0.56 eV (77%) too low, the 5 splittings on the surface 0.29 eV (31%) too low and the 3 recombinations 0.28 eV (22%) too high. In rev-vdW-DF2, 29 differences between them of over 0.2 eV (0.87 on average) were 58% off, and 86% had the right sign. So rev-vdW-DF2 missed our pass mark (0.2 eV and 25%, with differences under 50% off and 85% right in sign). RPBE met it. Trends between faces are barely tested. No measured case had a halogen, a precursor or a large ligand, or was on Mo or a silicide.", "That check is of clean faces. Among spectators only two values were checked, water's binding among O on Ru and CO's barrier to burning among O on Rh (with 0.44 of a layer, against the measured 0.5), and the mean absolute error was 0.18 eV (20% of the mean size) in rev-vdW-DF2, 0.33 (37%) in r²SCAN+rVV10, 0.18 (21%) in optB88-vdW and 0.27 (30%) in RPBE. These are too few for a pass.", "A lower arrangement may exist. A fragment that is no step's reactant has seldom had such a start.", "Of 161 random states and tops on covered faces, a search twice as long from another seed found one lower by over 0.1 eV for 29 (18%), by 1.12 eV at most, and only a higher one for 25. It found one for 1 of the 2 that had none.", "In 14 random cases with no spin in the narrower cells, VASP's r²SCAN+rVV10 gave the saddles' heights over their two ends within 0.008 eV of this program's on average (1.0% of their mean size), and 0.04 eV at worst."], "outcome": "The top is a saddle that was converged on DFT's forces, with a negative curvature along its mode. DFT relaxations from its two sides gave the structures before and after it. Those could stop at 0.05 eV/Å, so either may be a shelf and no true minimum.", "top_above_the_free_molecule_eV": {"covered": {"r²SCAN+rVV10": 2.79, "optB88-vdW": 2.53, "RPBE": 4.36, "signs": "agree"}, "clean": {"rev-vdW-DF2": 0.13, "r²SCAN+rVV10": 0.21, "optB88-vdW": 0.06, "RPBE": 0.89}}, "top_above_the_products_eV": {"covered": {"r²SCAN+rVV10": 1.98, "optB88-vdW": 2.06, "RPBE": 2.0}, "clean": {"rev-vdW-DF2": 1.9, "r²SCAN+rVV10": 2.13, "optB88-vdW": 1.91, "RPBE": 1.98}}, "rise_of_the_top_from_the_clean_face_eV": {"r²SCAN+rVV10": 2.57, "optB88-vdW": 2.47, "RPBE": 3.46, "signs": "agree"}, "rates": {"about": "By transition-state theory, at kT/h over the highest in free energy of the top and the two sides, with no tunnelling, diffusion or count of equivalent paths. Where two fragments meet, a constant is per site, and is to be multiplied by both coverages. The adsorbate's atoms vibrate harmonically on a rigid slab, with imaginary modes and those under 50 cm⁻¹ raised to that, which understates the entropy of what is loosely bound. They leave out the layer's own vibrations and the entropy of its arrangements. The reactants apart have no energy here, so no rise to them is counted.", "°C": [200, 300, 400], "backward": {"rev-vdW-DF2_zero_point_change_to_the_top_eV": -0.03, "rev-vdW-DF2_prefactor_over_the_top_at_300_°C_per_s": "1.3e+13", "log10_rate_constant_per_s": {"rev-vdW-DF2": [-6.7, -3.2, -0.7], "r²SCAN+rVV10": [-7.7, -4.0, -1.5], "optB88-vdW": [-8.6, -4.8, -2.1], "RPBE": [-7.9, -4.2, -1.6], "range": [1.9, 1.6, 1.4], "range_without_RPBE": [1.9, 1.6, 1.4]}}}, "in_rev-vdW-DF2": {"apart": {"Cl*": "Cl to 1 Si", "SiHCl2*": "Si to 1 Si"}, "along_the_path": {"before": {"eV_against_the_top_on_the_structures_mesh": -0.72, "parting_Cl1–Si2_Å": 2.06, "bonded": "no bond to the slab"}, "top": {"eV_against_the_top_on_the_structures_mesh": 0.0, "parting_Cl1–Si2_Å": 2.28, "bonded": "Cl to 1 Si; Si to 1 Si"}, "after": {"eV_against_the_top_on_the_structures_mesh": -0.95, "parting_Cl1–Si2_Å": 3.16, "bonded": "Cl to 1 Si; Si to 1 Si"}}, "at_the_top": {"bonds_to_the_slab_Å": {"Cl1–Si(s)": [2.46], "Si2–Si(s)": [2.68]}, "own_bonds_Å": {"Cl1–Si2": 2.28, "Si2–H3": 1.49, "Si2–Cl4": 2.05, "Si2–Cl5": 2.06}, "bader_charge_e": -0.17, "bader_charges_e": {"Cl1": -0.65, "Si2": 2.48, "H3": -0.57, "Cl4": -0.72, "Cl5": -0.72}, "work_function_eV": {"the_layer_alone": 5.82, "with_it": 5.73}, "wavenumbers_cm-1": "160i 34 40 64 82 111 166 171 209 264 450 555 636 793 2129", "to_the_nearest_spectators_Å": ["Cl4–Cl(l) 3.34", "Cl1–Cl(l) 3.36", "Cl1–Cl(l) 3.39"], "structure_Å": "Cl1 0.00 0.00 1.14; Si2 0.39 -2.00 2.17; H3 1.18 -3.25 2.04; Cl4 -1.53 -2.57 2.61; Cl5 1.30 -1.15 3.82; Si(s) 0.56 -1.76 -0.49; Cl(l) -3.12 -1.59 -0.16; Cl(l) -2.89 1.72 1.16; Cl(l) 0.41 3.36 1.13"}}, "notes": ["In rev-vdW-DF2 the reactant's state has a rearranged layer and slab, which by themselves lie 0.77 eV below those against which the top is taken. The path wasn't joined to it, so no energy or rate is taken from that state."], "doubts": ["Some of these results are doubtful; see the notes after them."], "notes_on_the_results": {"doubts": ["Cl*, with the layer, moves an atom of the slab by about 1.74 Å, so it doesn't simply lie on the face as that was cut.", "SiHCl2*, with the layer, moves an atom of the slab by about 1.82 Å, so it doesn't simply lie on the face as that was cut.", "In rev-vdW-DF2 1 of 5 starts of SiHCl2* on the clean face didn't stay as they were. The lowest of those became SiCl2* + H*, 0.32 eV below the given state, which may be short-lived.", "The top, with the layer, moves an atom of the slab by about 1.4 Å, so it doesn't simply lie on the face as that was cut."]}, "run_times": ["a search for a fragment's layers with the learned potential PET-MAD (102 atoms): 2,910 s on 16 vCPUs (AMD EPYC).", "anneals by molecular dynamics, and relaxations with a learned potential, and not DFT (94 atoms): 142 s on one shared H100.", "relaxations with a learned potential, and not DFT (94 atoms): 2 s on one shared H100.", "rev-vdW-DF2 relaxation of a slab in our DFT code, 5 runs (94 atoms): 66 to 220 s each on 16 vCPUs (AMD EPYC).", "rev-vdW-DF2 single point on a slab in our DFT code, with a search for lower electronic states, 4 runs (94 to 99 atoms): 36 to 291 s each on 16 vCPUs (AMD EPYC, Intel Xeon).", "a search for a fragment's poses with the learned potential PET-MAD (89 atoms): 519 s on 16 vCPUs (AMD EPYC).", "a search for a step's saddles with the learned potential PET-MAD, 2 runs (89 to 99 atoms): 695 to 3,912 s each on 16 vCPUs (AMD EPYC, Intel Xeon).", "a search for a fragment's poses among spectators with the learned potential PET-MAD (99 atoms): 559 s on 16 vCPUs (AMD EPYC).", "rev-vdW-DF2 search for a saddle and its ends in our DFT code, with the learned potential PET-MAD choosing the steps (99 atoms): 696 s on 16 vCPUs (AMD EPYC).", "r²SCAN+rVV10 single point on a slab in our DFT code, with a search for lower electronic states, 2 runs (94 to 99 atoms): 121 to 123 s each on 16 vCPUs (AMD EPYC).", "optB88-vdW single point on a slab in our DFT code, with a search for lower electronic states, 2 runs (94 to 99 atoms): 36 to 109 s each on 16 vCPUs (AMD EPYC, Intel Xeon).", "RPBE single point on a slab in our DFT code, with a search for lower electronic states, 2 runs (94 to 99 atoms): 33 s each on 16 vCPUs (AMD EPYC).", "rev-vdW-DF2 force constants of an adsorbate by finite differences in our DFT code (99 atoms): 335 s on 16 vCPUs (AMD EPYC)."]}